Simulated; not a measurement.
{"formula": "Bi2Sn3Te2S4", "space_group": "R-3m", "property": "Seebeck coefficient against doping and temperature", "of": {"carriers": "electrons"}, "method": {"name": "Boltzmann equation at a constant relaxation time, on r²SCAN's bands with spin–orbit coupling and without rVV10", "program": "The DFT code and BoltzTraP2 26.3.1", "known_error": "In our tests on six undoped semimetals at 300 K, it had the wrong sign in four, and missed the measured coefficients by 9 to 177 μV/K. In later tests with the DFT code on ScAs and WSi₂, whose bands overlap by over 1 eV, it had the right signs, and missed their small coefficients by up to 7 μV/K. In our tests on 18 doped crystals with gaps under 1 eV in r²SCAN, it missed 76 measured coefficients by 24 μV/K in the median, and nine in ten by under 100. Our checks add no k-points between the lines that a note describes, so a value can occasionally be off by several times what they show, above all where many bands cross near an edge, as in a supercell."}, "notes": ["Each mass is that of one parabolic band with as many electrons and the same conductivity or Seebeck coefficient. Those are of the electrons alone, and count the undoped crystal's own among them.", "The values without an axis are for grains of all orientations side by side.", "While one sign of carrier conducts, the coefficient depends on how the relaxation time changes with energy, and not on its length. The second set of values has scattering in proportion to the density of states, which in doped crystals missed measurements by more, nearly always falling short, and sometimes had the wrong sign.", "Doping only moves the Fermi level in the static crystal's bands, which is crude at 10²¹ per cm³. Phonon drag and polarons are left out, and whether the crystal can be so doped or so heated isn't calculated.", "The remaining notes are on the crystal's structure and ground state.", "Without spin–orbit coupling, the gap in r²SCAN+rVV10 of a compound of Pb, Bi or Po can be far wider than the real one, as it is in PbTe and Bi₂Te₃."], "caution": "Some of these results are doubtful; see the notes after them.", "values": {"net_doping_per_cm3": [1e+18, 1e+19, 1e+20, 1e+21], "seebeck_coefficient_microvolt_per_K": {"300 K": [30, -100, -39, null], "600 K": [42, -3, -98, null], "900 K": [28, 11, -105, -85]}, "seebeck_coefficient_with_scattering_by_density_of_states_microvolt_per_K": {"300 K": [-87, -67, 11, null], "600 K": [-73, -71, -10, null], "900 K": [-54, -53, -28, 13]}, "seebeck_coefficient_by_axis_microvolt_per_K": {"a": {"300 K": [-33, -120, -38, null], "600 K": [-5, -44, -95, null], "900 K": [1, -15, -109, -83]}, "c": {"300 K": [205, 34, -73, null], "600 K": [222, 204, -145, null], "900 K": [149, 137, -72, -98]}}, "conductivity_over_relaxation_time_1e18_per_ohm_m_s": {"300 K": [0.81, 1.3, 7.2, null], "600 K": [2.9, 2.9, 6.9, null], "900 K": [5.7, 5.7, 7.5, 37]}, "conductivity_over_relaxation_time_by_axis_1e18_per_ohm_m_s": {"a": {"300 K": [0.9, 1.7, 10, null], "600 K": [3.4, 3.6, 9.7, null], "900 K": [7.0, 7.1, 10, 46]}, "c": {"300 K": [0.65, 0.5, 0.86, null], "600 K": [1.7, 1.5, 1.3, null], "900 K": [3.1, 2.9, 2.5, 21]}}, "undoped_seebeck_coefficient_microvolt_per_K": {"300 K": 58, "600 K": 47, "900 K": 30}, "undoped_seebeck_coefficient_with_scattering_by_density_of_states_microvolt_per_K": {"300 K": -85, "600 K": -73, "900 K": -54}, "undoped_seebeck_coefficient_by_axis_microvolt_per_K": {"a": {"300 K": -8, "600 K": 0, "900 K": 3}, "c": {"300 K": 220, "600 K": 224, "900 K": 150}}, "undoped_conductivity_over_relaxation_time_1e18_per_ohm_m_s": {"300 K": 0.81, "600 K": 2.9, "900 K": 5.7}, "undoped_conductivity_over_relaxation_time_by_axis_1e18_per_ohm_m_s": {"a": {"300 K": 0.87, "600 K": 3.4, "900 K": 7.0}, "c": {"300 K": 0.7, "600 K": 1.8, "900 K": 3.1}}, "undoped_carriers_of_each_sign_per_cm3": {"300 K": 3.7e+18, "600 K": 1.8e+19, "900 K": 4.6e+19}, "fermi_level_above_the_conduction_band_bottom_eV": {"300 K": [0.02, 0.06, 0.25, null], "600 K": [0.06, 0.07, 0.22, null], "900 K": [0.09, 0.09, 0.18, 0.48]}, "conductivity_mass_in_electron_masses": {"300 K": [0.23, 0.25, 0.39, null], "600 K": [0.31, 0.31, 0.41, null], "900 K": [0.41, 0.41, 0.47, 0.75]}, "seebeck_mass_in_electron_masses": {"300 K": [0.24, 0.26, 0.28, null], "600 K": [0.29, 0.3, 0.41, null], "900 K": [0.43, 0.43, 0.54, 1.0]}, "highest_power_factor_over_relaxation_time_1e10_W_per_m_K2_s": {"300 K": 8.4, "600 K": 21, "900 K": 31}, "doping_at_that_power_factor_per_cm3": {"300 K": 8e+20, "600 K": 7e+20, "900 K": 6e+20}, "seebeck_coefficient_at_that_power_factor_microvolt_per_K": {"300 K": -47, "600 K": -84, "900 K": -107}, "with_a_coefficient_of_at_least_100_microvolt_per_K": {"highest_power_factor_over_relaxation_time_1e10_W_per_m_K2_s": {"300 K": 1.8, "600 K": 16}, "doping_at_that_power_factor_per_cm3": {"300 K": 2e+19, "600 K": 3e+20}, "seebeck_coefficient_at_that_power_factor_microvolt_per_K": {"300 K": -100, "600 K": -100}}, "gap_of_these_bands_eV": 0.02}, "structure": {"cell": {"a": 4.175, "c": 60.435}, "sites": [["Bi", "6c", 0, 0, 0.4437], ["Sn", "3a", 0, 0, 0], ["Sn", "6c", 0, 0, 0.2792], ["Te", "6c", 0, 0, 0.193], ["S", "6c", 0, 0, 0.0806], ["S", "6c", 0, 0, 0.3603]], "relaxed_in": "r²SCAN+rVV10", "starting_structure": "a calculated one, made by putting other elements into a structure from the Materials Project or the Crystallography Open Database and relaxing it with the learned potential PET-OMat"}, "ground_state": {"method": "r²SCAN+rVV10", "program": "dft", "energy_above_hull_meV_per_atom": 55, "magnetic_order": "none"}, "notes_on_the_results": {"notes": ["The undoped crystal's own electrons and holes change the coefficient by 10 μV/K or more up to 10¹⁹ per cm³ at 300 K, up to 10¹⁹ at 600 K and up to 10²⁰ at 900 K, and the second set's often at heavier doping and lower temperature too. Those values, of which some even have their sign reversed, hang on the gap, and on giving electrons and holes the same relaxation time. r²SCAN usually makes a gap too narrow. HSE06 gives these bands a gap of 0.12 eV.", "The bands have a gap of 0.02 eV, against a gap of 0.12 eV without spin–orbit coupling. A narrow gap or an overlap can change much with the method, and these results with it.", "The sums count the calculated bands' states within 1.2 eV of the band edges, with BoltzTraP2's limit on the Fermi function's argument (fd._FD_XMAX) set to 60. For the second set, our script finds the mean squared velocity at each energy in bins of 0.005 meV, on up to eight randomly shifted k-meshes.", "BoltzTraP2 interpolated the bands from 1,342 k-points that symmetry leaves distinct, and misses further points near the edges by about 1 meV. The crystal's lattice planes lie up to 20.1 Å apart, so each k-point near a band edge was put on a line of 16 across the zone, at right angles to those planes. As a check, the sums were repeated with lines of half as many, and with a Fourier series that is smoother from one line to the next, and on a coarser mesh of the interpolated bands, each time with other random shifts. That changes the given tables of Seebeck coefficients and conductivities by 3% or less, with a coefficient's size taken as at least 86 μV/K and at most 500.", "The undoped values hang on the gap, and the coefficient above all on the assumption that electrons and holes have the same relaxation time. At 300, 600 and 900 K the two sets disagree even in its sign, so the bands alone don't settle it.", "A null Seebeck coefficient at one doping is where the Fermi level would lie over 0.5 eV beyond the gap, which wasn't calculated.", "The highest power factor is sought among the dopings of 10¹⁷ to 10²¹ per cm³ that give the coefficient the carriers' own sign, and leave the Fermi level within 0.5 eV of the gap. At 300 and 600 K its coefficient is under 100 μV/K in size, so the carriers' own conduction of heat would leave a poor thermoelectric."]}, "run_times": {"this_property": ["r²SCAN single point, 2 runs (11 atoms): 8 s (49 k-points) and 14 s (169 k-points) on 4 vCPUs (AMD EPYC).", "r²SCAN single point with band energies (11 atoms, 100 k-points, bands at 56 k-points): 8 s on 16 vCPUs (AMD EPYC).", "r²SCAN single point with band energies, 2 runs (11 atoms, 100 k-points): 9 s (bands at 3 k-points) and 11 s (bands at 24 k-points) on 4 vCPUs (AMD EPYC).", "r²SCAN+SOC single point with band energies, 3 runs (11 atoms, 100 k-points): from 20 s (bands at 21 k-points) to 62 s (bands at 85 k-points) on 16 vCPUs (Intel Xeon), summing to 2.0 min.", "r²SCAN+SOC single point with band energies, 5 runs (11 atoms, 100 k-points): from 49 s (bands at 235 k-points) to 3.4 min (bands at 234 k-points) on 16 vCPUs (Intel Xeon), summing to 9.4 min.", "BoltzTraP2, band interpolation and Boltzmann transport, 4 runs (11 atoms, 8 bands): from 7 s (678 irreducible k-points) to 56 s (1,342 irreducible k-points) on 4 vCPUs (AMD EPYC), summing to 2.5 min.", "Together these used 3.3 vCPU-hours."]}}